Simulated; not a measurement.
{"formula": "BeSnP2", "space_group": "I-42d", "property": "point defect", "of": {"defect": "Be vacancy"}, "method": {"name": "r²SCAN supercell at one k-point, searched from several starting structures in PBEsol, corrected for its size, and set against HSE06's band edges", "program": "VASP 6.6.1, with our DFT code for the band edges and the permittivity, and pydefect 0.10.1 for the correction", "known_error": "This sort of defect wasn't checked systematically, but donors' levels deeper than 0.1 eV were 0.4 eV from measured ones on average, and anion vacancies' 0.6 eV; formation energies were 0.5 eV off for Schottky and Frenkel pairs, nearly all in halides, and a like calculation of neutral oxygen vacancies was 0.8 eV off."}, "notes": ["Charges from +4 to −2 were calculated, in a supercell of 48 atoms whose images lie 10.1 Å apart. There, at one mean-value k-point, away from Γ, VASP relaxed 33 defect structures with PBEsol, and then, with r²SCAN, the best at each charge that the defect held. A relaxation stops, often at its first step in the second functional, once it is predicted to gain under 4 meV more in the first or 8 meV in the second, and that gain is counted. One that runs out of steps may have up to 50 meV left. The size correction (after Kumagai and Oba) uses a static permittivity of 11.7 to 11.8 by axis.", "At a charge of 0 or above, the vacancy's holes can bond the anions around it in many ways. So further starting structures brought those anions together, or moved one towards the empty site. The most promising new structures, if any, were also relaxed in r²SCAN, and count where it finds them clearly lower. A still lower one isn't ruled out.", "The remaining notes are on the crystal's structure and ground state.", "The gap in r²SCAN is typically 20 to 30% too narrow, by our tests."], "caution": "Some of these results are doubtful; see the notes after them.", "structure": {"cell": {"a": 5.408, "c": 10.874}, "sites": [["Be", "4a", 0, 0, 0], ["Sn", "4b", 0, 0, 0.5], ["P", "8d", 0.1986, 0.25, 0.125]], "relaxed_in": "r²SCAN", "starting_structure": "a calculated one from the Materials Project"}, "values": {"host_band_gap_eV": 1.64, "stable_charges": [2, 1, 0, -2], "further_charges_may_be_stable": true, "transition_levels": [{"charges": "+2/+1", "above_valence_band_eV": 0.32, "below_conduction_band_eV": 1.33}, {"charges": "+1/0", "above_valence_band_eV": 0.68, "below_conduction_band_eV": 0.96}, {"charges": "0/-2", "above_valence_band_eV": 0.89, "below_conduction_band_eV": 0.75}], "formation_energy_with_fermi_level_at_valence_band_top_eV": {"+3": 2.07, "+2": 1.25, "+1": 1.57, "0": 2.24, "-1": 3.15, "-2": 4.02}, "formation_energy_with_fermi_level_in_mid_gap_eV": 2.24, "growth_for_these_energies": {"favours_the_defect": "most", "chemical_potentials_from_elements_at_0_K_eV": {"Be": -0.99}, "in_equilibrium_with": ["elemental Sn", "solid BeP₂ from the Materials Project", "solid SnP from our own calculations"]}, "opposite_growth": {"chemical_potentials_from_elements_at_0_K_eV": {"Be": -0.23}, "in_equilibrium_with": ["solid BeP₂ from the Materials Project", "solid Be₃P₂ (structure by analogy)"], "adds_to_formation_energy_eV": 0.76}, "unpaired_electrons": {"+2": 0, "+1": 1, "0": 0, "-2": 0}, "capture_of_a_carrier": {"charge_before": -2, "captures": "hole", "zero_phonon_line_eV": 0.87, "relaxation_energy_eV": 0.11, "mean_phonon_energy_meV": null, "huang_rhys_factor": null, "classical_barrier_to_nonradiative_capture_eV": null, "emission_peak_if_radiative_eV": 0.77, "emission_width_at_300_K_eV": 0.17}}, "ground_state": {"method": "r²SCAN", "program": "our DFT code", "energy_above_hull_meV_per_atom": 5, "magnetic_order": "none"}, "notes_on_the_results": {"notes": ["Aligned by the mean electrostatic potential, HSE06's valence-band top lies 0.28 eV below r²SCAN's, and its conduction-band bottom 0.14 eV above r²SCAN's, whose gap is 1.21 eV with the supercell's settings. These values leave out spin–orbit coupling, which narrows the ground state's gap by 0.03 eV. Unless it is said below, a deep level stays put while those edges move, so its depth changes by that edge's shift.", "The level (0/−2) takes more than one electron at once, but there the charge −1 lies 0.02 eV higher, so near that a negative U isn't shown.", "At a charge of −2, its 4 nearest P (at first 2.20 Å away) move about 0.05 Å inwards. At a charge of 0, one P atom nearby moves 2.0 Å, into the empty site, and then has 3 P at 2.25 to 2.33 Å. At a charge of +1, with one unpaired electron and 68% of the atoms' spin on two Sn and two P, one P atom nearby moves 2.1 Å, into the empty site, and then has 3 P at 2.25 to 2.27 Å. At a charge of +2, one P atom nearby moves 2.2 Å, into the empty site, and then has 3 P at 2.24 Å.", "These energies put the crystal 5 meV per atom above its competing phases of other formulas, which is within the functional's error, so it is taken as level with them, which narrows the chemical potentials' range or fixes them.", "At a charge of −2 the defect can capture a hole from the valence-band top, which frees 0.87 eV. The atoms then move, by 1.5 amu^½ Å in mass-weighted distance, and give 0.11 eV to phonons, so the emission peaks at 0.77 eV. Of that relaxation, 0.03 eV is the correction for the cell's size, mostly for the ions' polarisation beyond it. The motion and its forces are only those within the cell. They relax too little within the cell for the phonons' energy to be told from noise, but by a classical estimate the band is 0.17 eV wide at half its height at 300 K. As it came, that energy is 35 meV, for a Huang–Rhys factor of 3.0, which is only for information. The two states' parabolas cross 1.4 eV up, which is the classical barrier to capture without light. Any error in HSE06's gap passes into these energies. This capture is at the level (−1/−2), 0.87 eV above the valence-band top and 0.77 eV below the conduction-band bottom. That isn't among the levels above, since the state at a charge of −1 misses being stable by 0.02 eV where it comes nearest. In that state, with one unpaired electron and 58% of the atoms' spin on two P, its 4 nearest P (at first 2.20 Å away) move by under 0.05 Å on average. With so little relaxation the barrier can't be told from noise either. In our tests in GaN, this method's emission peaks were 0.15 to 0.9 eV too low.", "With the Fermi level at the valence-band top, the formation energy is 2.44 eV at a charge of +4. By these runs that charge is never stable, and in a larger cell the defect may not keep it.", "At a charge of +3, where it isn't stable, the last carriers may be the band's own, which only so small a cell holds near the defect. At a charge of 0, +1 and +2 it has in effect become P on Be's site beside a vacancy of P. No barrier to that change was calculated, so a plain vacancy may persist, with other levels. Only the nearest neighbours are listed, so longer bonds may be left out."]}, "run_times": {"this_property": ["Our DFT code, r²SCAN single point (8 atoms, 75 k-points): 6 s on 4 vCPUs (Intel Xeon Platinum 8488C).", "Our DFT code, HSE06 single point with band energies (8 atoms, 5×5×5 k-mesh, bands at 3 k-points): 62 s on 16 vCPUs (AMD EPYC).", "Our DFT code, r²SCAN single point with band energies (8 atoms, 147 k-points, bands at 4 k-points): 7 s on 4 vCPUs (AMD EPYC).", "Our DFT code, r²SCAN DFPT Γ-point phonons, permittivity and Born charges with their ground state (8 atoms, 147 k-points, 8×8×8 k-mesh for the density and further k-points of its own for the field's response): 29 s on 16 vCPUs (AMD EPYC).", "pydefect, finite-size charge corrections, 35 runs: 1 to 3 s each on 4 vCPUs, summing to 78 s.", "Its runs, timed or not, include those on the perfect crystal, and any on an element, but not those behind its hull of competing phases."]}}